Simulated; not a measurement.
{"formula": "Sr2NbVO6", "space_group": "C2/m", "property": "magnetic ordering temperature, exchange couplings and magnons", "method": {"name": "r²SCAN+U (U = 1 eV on V) fit to collinear orders' energies, with a classical Monte Carlo", "program": "The DFT code and UppASD 6.0.2", "known_error": "On oxides and fluorides with a U it was mostly too low, and came within a quarter of the measured ordering temperature for 7 of 9 in our first test but only 1 of 11 in a second, where it gave 0.1 to 2 times the measured one, and it was far too high for a ferromagnetic iodide."}, "notes": ["These values belong to the calculated collinear order, which may well not be the real one, and another order would have others.", "The couplings are from the energies of collinear orders, with the relaxed crystal held. 20 runs were made, in cells of up to 80 atoms. The k-meshes have 18 to 36 points.", "The model leaves out anisotropy, which can hold a collinear order against a small gain.", "The Curie–Weiss temperature is much rougher than an ordering temperature, and can have the wrong sign where couplings compete.", "A coupling's neighbours are the number of such pairs that an atom of its first site has, on average.", "With the same couplings, quantum spins S would have mean-field and Curie–Weiss temperatures (S + 1)/S times as large as these classical ones.", "With a U the couplings and magnons may still be too strong. Classical spins order too low, which can hide that in the temperature.", "An element's sites are numbered as they come in the structure.", "The remaining notes are on the crystal's structure and ground state.", "The crystal's structure is within 0.1 Å of space group I4/m.", "In our tests on oxides, the gap in r²SCAN with a U missed measured ones by 0.5 eV on average, and was about as often too wide as too narrow.", "r²SCAN+U can choose the wrong magnetic order, or give one to a crystal that really has none."], "caution": "Some of these results are doubtful; see the notes after them.", "structure": {"cell": {"a": 7.921, "b": 7.999, "c": 7.852, "beta": 90.01}, "sites": [["Sr", "8j", 0.2497, 0.2498, 0.2498], ["Nb", "2a", 0, 0, 0], ["Nb", "2d", 0, 0.5, 0.5], ["V", "2b", 0, 0.5, 0], ["V", "2c", 0, 0, 0.5], ["O", "4g", 0, 0.2454, 0], ["O", "4h", 0, 0.249, 0.5], ["O", "4i", 0.0314, 0, 0.7489], ["O", "4i", 0.2508, 0, 0.0313], ["O", "4i", 0.2546, 0, 0.4675], ["O", "4i", 0.4681, 0, 0.7508]], "relaxed_in": "r²SCAN+U (U = 1 eV on V)", "starting_structure": "a calculated one from the Alexandria database"}, "values": {"neel_temperature_K": null, "mean_field_temperature_K": null, "curie_weiss_temperature_K": -61, "model_keeps_the_order": false, "magnon_bandwidth_meV": null, "mean_spins_with_what_they_induce_μB": {"V1": 2.0, "V2": 2.0}, "chief_couplings": [{"pair": "V1–V2", "distance_Å": 5.58, "neighbours": 2, "spins": "parallel", "J_meV": 2.22}, {"pair": "V1–V2", "distance_Å": 5.58, "neighbours": 2, "spins": "parallel", "J_meV": 2.13}, {"pair": "V1–V2", "distance_Å": 5.6, "neighbours": 4, "spins": "opposed", "J_meV": 1.93}, {"pair": "V1–V1", "distance_Å": 5.63, "neighbours": 4, "spins": "opposed", "J_meV": -5.88}, {"pair": "V1–V1", "distance_Å": 7.85, "neighbours": 2, "spins": "parallel", "J_meV": -2.14}, {"pair": "V1–V1", "distance_Å": 8.0, "neighbours": 2, "spins": "parallel", "J_meV": -2.29}, {"pair": "V2–V2", "distance_Å": 5.63, "neighbours": 4, "spins": "opposed", "J_meV": -5.32}, {"pair": "V2–V2", "distance_Å": 7.85, "neighbours": 2, "spins": "parallel", "J_meV": -3.05}, {"pair": "V2–V2", "distance_Å": 7.92, "neighbours": 2, "spins": "parallel", "J_meV": -2.24}]}, "ground_state": {"method": "r²SCAN+U", "program": "dft", "energy_above_hull_meV_per_atom": 0, "magnetic_order": "antiferromagnetic"}, "notes_on_the_results": {"notes": ["They are fitted to E = −Σ J e·e over pairs of unit vectors, so a positive J favours parallel spins. There are 11 couplings, out to 8.0 Å, which take in those of longer bonds. Of the couplings, 2 are too small to tell from none, and taken as none. The fit misses the energies by 0.36 meV per spin, where those energies span 31 meV per spin. So large a misfit could hide weak couplings that matter, so the results are rough.", "All of one atom's couplings add up to: V1 +15.6, V2 +11.7 meV. In such a sum each counts as positive where it favours this order. In the model, parallel spins lie 15 meV per spin above this order, with the structure held.", "Cooled in UppASD, the model ends in a spiral or canted state, 4.7 meV per spin below this order. That gain is 40.8% of the cooled state's energy. In that state the V1–V2 pairs at 5.58 Å that are parallel in this order have a mean cosine of 0.00, and the V1–V2 pairs at 5.60 Å that are opposed in this order have a mean cosine of 0.00.", "In a classical Monte Carlo (UppASD) the cooled state orders at 56 K, against 90 K in mean field. Since that state isn't the collinear order that was calculated, neither of its temperatures is given as a value. In one direction the order has next to no stiffness, so the Monte Carlo's figure depends much on the shape of the sample that was simulated, and isn't given as a value.", "The remaining notes are on the crystal's structure and ground state.", "The crystal's relaxation began in space group P2_1/c with 20 atoms in the primitive cell, and didn't keep that symmetry."]}, "run_times": {"this_property": ["r²SCAN+U single point, 20 runs (spin-polarised): from 21 s (40 atoms, 36 k-points) to 5.1 min (80 atoms, 24 k-points) on 16 vCPUs (AMD EPYC), summing to 45 min.", "UppASD, classical Heisenberg Monte Carlo temperature scan with the model's ground state (4 spins and 32 couplings per cell, supercells of some thousands of spins): 32 s on 16 vCPUs (AMD EPYC).", "Together these used 12 vCPU-hours."]}}